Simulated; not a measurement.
{"formula": "NaLi3(NH2)4", "space_group": "I-4", "property": "large polarons", "method": {"name": "r²SCAN, by Fröhlich's model and Feynman's solution of it, from the band masses, the Born charges and the vibrations at Γ", "program": "dft", "known_error": "In our tests on six simple semiconductors and halides, the electrons' coupling lay within 20% of the value that follows from measurements in five (listed by Devreese, arXiv:cond-mat/0004497) and was half of it in CuCl (whose measured phonon we took from memory), and holes, edges of d or f bands and compounds of Pb, Bi or Po weren't tested."}, "notes": ["Masses are in electron masses, at the polar phonons' energy from each band edge, and α is the Fröhlich coupling. The model leaves out short-range forces, which can trap a carrier whatever its α.", "Here k is in the reciprocal vectors of the cell that is given.", "The remaining notes are on the crystal's structure and ground state.", "The gap in r²SCAN is typically 20 to 30% too narrow, by our tests."], "values": {"electron_frohlich_coupling": 2.44, "electron_polaron_binding_meV": 159, "electron_polaron_mass_m_e": 0.9, "hole_frohlich_coupling": 9.66, "hole_polaron_binding_meV": null, "hole_polaron_mass_m_e": null, "mean_longitudinal_polar_phonon_meV": 63}, "structure": {"cell": {"a": 4.993, "c": 11.474}, "sites": [["Na", "2a", 0, 0, 0], ["Li", "2c", 0, 0.5, 0.25], ["Li", "4e", 0, 0, 0.2386], ["N", "8g", 0.2322, 0.2584, 0.3519], ["H", "8g", 0.0771, 0.6767, 0.6383], ["H", "8g", 0.0958, 0.2566, 0.4184]], "relaxed_in": "r²SCAN", "starting_structure": "a calculated one from the Materials Project"}, "ground_state": {"method": "r²SCAN", "program": "dft", "energy_above_hull_meV_per_atom": 0, "magnetic_order": "none"}, "notes_on_the_results": {"notes": ["ε∞ is 2.48 and ε₀ is 5.44, and 1/ε∞ − 1/ε₀, as a mean over directions, is 0.220. The longitudinal polar modes that screen most lie between 36 and 77 meV.", "Electrons, at Γ: the conductivity mass is 0.55, and α uses ⟨√m⟩² = 0.55. Summed over the polar modes, α is 2.44, and with a mean phonon of 63 meV the length √(ħ/2mω) is 10.4 Å. The polaron is bound by 159 meV, and its mass is 0.90.", "Holes, at the zone-boundary point k = (0.5, 0.5, 0): the conductivity mass is 5.1, and α uses ⟨√m⟩² = 8.9, over 2 bands. Summed over the polar modes, α is 9.66, and with a mean phonon of 63 meV the length √(ħ/2mω) is 2.6 Å. The polaron is bound by 805 meV, and its mass is 3800. With the band's anisotropy, the coupling is taken to add to the polaron's mass as α = 14.77 would in a round band. The bands' mixing, which is left out, would make the polaron heavier. By direction and band, the masses run from about 1.5 to 260 or more, so one mass stands for them only roughly. The polaron's binding and mass count as no value, since so strongly coupled a carrier may well trap itself and hop, which a large polaron's model doesn't describe."]}, "run_times": {"this_property": ["r²SCAN DFPT Γ-point phonons, permittivity and Born charges with their ground state (16 atoms, 75 k-points, further k-points of its own for the field's response): 18 s on 16 vCPUs (AMD EPYC).", "r²SCAN single point with band energies (16 atoms, 75 k-points, bands at 49 k-points): 11 s on 4 vCPUs (AMD EPYC).", "r²SCAN single point with band energies (16 atoms, 75 k-points, bands at 91 k-points): 6 s on 16 vCPUs (AMD EPYC).", "Together these used 7.1 vCPU-minutes."]}}